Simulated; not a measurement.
{"formula": "K2InSi4O10(OH)", "space_group": "P2_1/m", "property": "band gap", "method": {"name": "HSE06, without phonons or spin–orbit coupling, but for the values that name the coupling", "program": "dft", "known_error": "In our tests on crystals other than halides to which it gave 4 to 6 eV, HSE06 missed 14 measured band gaps by 0.4 eV on average, nearly always too narrow, and 28 edges of absorption by as much, either way."}, "notes": ["Coordinates of k are in the reciprocal axes of the conventional cell."], "structure": {"cell": {"a": 11.415, "b": 8.401, "c": 11.668, "beta": 112.24}, "sites": [["K", "2e", 0.0244, 0.25, 0.0282], ["K", "2e", 0.4328, 0.25, 0.0632], ["K", "2e", 0.5314, 0.25, 0.4603], ["K", "2e", 0.9163, 0.25, 0.4155], ["In", "4f", 0.2878, 0.5058, 0.2148], ["H", "2e", 0.2642, 0.25, 0.299], ["H", "2e", 0.5761, 0.25, 0.74], ["Si", "4f", 0.008, 0.5696, 0.2533], ["Si", "4f", 0.2202, 0.0633, 0.4703], ["Si", "4f", 0.2505, 0.5631, 0.8998], ["Si", "4f", 0.3905, 0.0584, 0.7366], ["O", "2e", 0.0487, 0.25, 0.7571], ["O", "2e", 0.1763, 0.25, 0.4649], ["O", "2e", 0.2588, 0.25, 0.2143], ["O", "2e", 0.4093, 0.25, 0.7246], ["O", "2e", 0.6641, 0.25, 0.7489], ["O", "2e", 0.7069, 0.25, 0.0903], ["O", "4f", 0.0874, 0.5351, 0.4018], ["O", "4f", 0.0899, 0.5425, 0.1716], ["O", "4f", 0.1123, 0.5533, 0.7851], ["O", "4f", 0.2473, 0.0123, 0.0221], ["O", "4f", 0.2676, 0.0028, 0.6143], ["O", "4f", 0.3229, 0.0336, 0.4119], ["O", "4f", 0.3542, 0.0302, 0.8577], ["O", "4f", 0.4867, 0.0362, 0.2547]], "relaxed_in": "r²SCAN", "starting_structure": "a measured one from the Crystallography Open Database"}, "values": {"band_gap_eV": 6.0, "gap_type": "indirect", "valence_top_at": "zone-boundary point k = (0.5, 0, −0.5)", "conduction_bottom_at": "Γ", "least_direct_gap_eV": 6.05, "least_direct_gap_at": "Γ", "band_gap_with_spin_orbit_eV": 6.0}, "ground_state": {"method": "r²SCAN", "program": "dft", "energy_above_hull_meV_per_atom": 0, "band_gap_eV": 4.93, "magnetic_order": "none"}, "notes_on_the_results": {"notes": ["Spin–orbit coupling doesn't change the gap in r²SCAN on this structure, and so is taken not to change HSE06's."]}, "run_times": {"this_property": ["HSE06 single point with band energies (76 atoms, 9 k-points, bands at 7 k-points): 58 s on 32 vCPUs (AMD EPYC).", "r²SCAN+SOC single point with band energies (76 atoms, 12 k-points, with a search for the band edges over many further k-points): 97 s on 16 vCPUs (AMD EPYC).", "Together these used 57 vCPU-minutes.", "Of these, the runs added for a study of the band edges with spin–orbit coupling (methods run: r²SCAN+SOC) used 26 vCPU-minutes.", "A calculation may also rest on runs that weren't added for it."]}}